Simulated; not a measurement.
{"formula": "Ba2ZnGe2O7", "space_group": "P-42_1m", "property": "point defect", "of": {"defect": "K on Ba's site"}, "method": {"name": "r²SCAN supercell at one k-point, searched from several starting structures in PBEsol, corrected for its size, and set against HSE06's band edges", "program": "VASP 6.6.1, with our DFT code for the band edges and the permittivity, and pydefect 0.10.1 for the correction", "known_error": "Twenty-four acceptors' levels were 0.26 eV from measured ones on average, and mostly too deep; formation energies were 0.5 eV off for Schottky and Frenkel pairs, nearly all in halides, and a like calculation of neutral oxygen vacancies was 0.8 eV off."}, "notes": ["Charges from +1 to −1 were calculated, in a supercell of 48 atoms whose images lie 10.1 Å apart. There, at one mean-value k-point, away from Γ, VASP relaxed eight defect structures with PBEsol, and then, with r²SCAN, the best at each charge that the defect held. A relaxation stops, often at its first step in the second functional, once it is predicted to gain under 4 meV more in the first or 8 meV in the second, and that gain is counted. One that runs out of steps may have up to 50 meV left. The size correction (after Kumagai and Oba) uses a static permittivity of 7.9 to 9.5 by axis.", "Only the nearest neighbours are listed, so longer bonds may be left out.", "The remaining notes are on the crystal's structure and ground state.", "The gap in r²SCAN is typically 20 to 30% too narrow, by our tests."], "caution": "Some of these results are doubtful; see the notes after them.", "values": {"stable_charges": null, "transition_levels": null, "formation_energy_with_fermi_level_at_valence_band_top_eV": null, "formation_energy_with_fermi_level_in_mid_gap_eV": null}, "structure": {"cell": {"a": 8.364, "c": 5.574}, "sites": [["Ba", "4e", 0.1652, 0.6652, 0.4924], ["Zn", "2a", 0, 0, 0], ["Ge", "4e", 0.3587, 0.8587, 0.0387], ["O", "2c", 0, 0.5, 0.8421], ["O", "4e", 0.3614, 0.8614, 0.7295], ["O", "8f", 0.0798, 0.183, 0.8134]], "relaxed_in": "r²SCAN", "starting_structure": "a calculated one from the Materials Project"}, "ground_state": {"method": "r²SCAN", "program": "our DFT code", "energy_above_hull_meV_per_atom": 0, "magnetic_order": "none"}, "notes_on_the_results": {"notes": ["The band edges are HSE06's, by our DFT code, 5.0 eV apart. Aligned by the mean electrostatic potential, HSE06's valence-band top lies 0.92 eV below r²SCAN's, and its conduction-band bottom 0.37 eV above r²SCAN's, whose gap is 3.75 eV with the supercell's settings. Unless it is said below, a deep level stays put while those edges move, so its depth changes by that edge's shift.", "The defect's levels aren't settled, since at a charge of +1 the whole cell rearranged. Started from the same rearrangement, the perfect supercell gains nothing that matters in PBEsol, so the rearrangement is the defect's own, and reaches too far for this cell.", "The study goes on without counting those runs of the defect, so none of the numbers below is settled. That leaves no calculated state at a charge of +1, though one there may be stable. It may lie far lower, so any formation energy below may be far too high, and any charge beyond those that were calculated is a guess. As the Fermi level rises through the gap, the defect's charge goes from 0 to −1. (0/−1) lies 1.15 eV above the valence-band top and 3.89 eV below the conduction-band bottom: its hole traps itself on and around one O (one with 1 Ba, 1 Ge, 1 K and 1 Zn neighbours). That comes from the closed shell's own orbital, counted from the band edge, which avoids the self-interaction that spreads such a carrier. This level moves with that edge, so HSE06's shift is no part of its depth.", "At a charge of −1, it has 8 O at 2.72 to 3.18 Å, where Ba had 8 O at 2.67 to 3.00 Å. At a charge of 0 the defect has the trapped hole. 31% of its orbital is on one O, with 30% on one Zn and 24% in all on two more O nearby. The first O's bond to Ge, of 1.76 Å, lengthens by 0.04 Å, its bond to Zn, of 1.95 Å, shortens by 0.08 Å, its bond to K, of 2.78 Å, lengthens by 0.08 Å, and its bond to Ba, of 2.91 Å, lengthens by 0.25 Å. The O moves 0.19 Å relative to those neighbours.", "Formation energy, not settled: 0.36 eV with the Fermi level in mid-gap (1.73 eV at the valence-band top and −2.16 eV at the conduction-band bottom), under the conditions of growth that favour the defect most, with chemical potentials, counted from the elements at 0 K, of −2.30 eV for K and −5.55 eV for Ba, in equilibrium with O₂ gas at 1000 K and 1 bar and solid K₂ZnGe₂O₆ from the Materials Project. Where the energy is below zero, the defect would form until it had moved the Fermi level.", "At a charge of 0 the defect can capture an electron from the conduction-band bottom, which frees 3.89 eV. Its luminescence isn't settled, since its levels aren't, so these numbers are only for information. The atoms then move, by 2.6 amu^½ Å in mass-weighted distance, and give 0.92 eV to phonons, so the emission peaks at 2.97 eV. Of that relaxation, 0.40 eV is the correction for the cell's size, mostly for the ions' polarisation beyond it. The motion and its forces are only those within the cell. By the forces that set off that motion, the phonons' mean energy is 67 meV, and so the Huang–Rhys factor is 14. That makes the band 0.58 eV wide at half its height in the cold, and 0.63 eV at 300 K. The two states' parabolas cross 2.4 eV up, which is the classical barrier to capture without light. Any error in HSE06's gap passes into these energies.", "At a charge of +1 at least one starting structure didn't settle, or rearranged the whole cell, and is left out.", "These further numbers aren't settled. A state at a charge of +1 isn't counted, since the whole cell rearranged. If it is counted, then by r²SCAN's own states, at +1 and −1, without the trapped one, (+1/−1) lies 0.38 eV above the valence-band top."]}, "run_times": {"this_property": ["Our DFT code, r²SCAN single point (24 atoms, 24 k-points): 20 s on 4 vCPUs (AMD EPYC).", "Our DFT code, HSE06 single point (24 atoms, 16 k-points): 74 s on 16 vCPUs (AMD EPYC).", "Our DFT code, r²SCAN single point with band energies (24 atoms, 54 k-points, bands at 4 k-points): 30 s on 4 vCPUs (AMD EPYC).", "Our DFT code, r²SCAN DFPT Γ-point phonons, permittivity and Born charges with their ground state (24 atoms, 24 k-points, further k-points of its own for the field's response): 79 s on 16 vCPUs (AMD EPYC).", "pydefect, finite-size charge corrections, 19 runs: 2 to 4 s each on 4 vCPUs (AMD EPYC), summing to 51 s.", "Its runs, timed or not, include those on the perfect crystal, and any on an element, but not those behind its hull of competing phases."]}}